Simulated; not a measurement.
{"formula": "WNi5Zn4", "space_group": "P4/mmm", "property": "plasma frequency and Fermi velocity", "method": {"name": "r²SCAN", "program": "The DFT code and BoltzTraP2 26.3.1", "known_error": "In our tests on 28 metals, its plasma frequencies missed the measured ones by 13% in the median and were mostly too high, most of all in the magnets Fe and FeSn, at 1.7 and 2.6 times the measured."}, "notes": ["BoltzTraP2 interpolated the bands from 429 irreducible k-points. The sums over the Fermi surface are at 300 K, without spin–orbit coupling. The plasma frequency is Drude's, unscreened. All electrons are taken to have one mean free path λ, which isn't calculated. Correlations that make electrons heavier are left out."], "values": {"plasma_frequency_eV": 4.84, "rms_fermi_velocity_1e5_m_per_s": 5.12, "resistivity_times_mean_free_path_1e-16_ohm_m2": 11.8, "lowest_plasma_frequency_eV": 4.77, "highest_plasma_frequency_eV": 4.98, "resistivity_times_mean_free_path_along_best_axis_1e-16_ohm_m2": 11.2, "resistivity_times_mean_free_path_along_worst_axis_1e-16_ohm_m2": 12.1}, "structure": {"cell": {"a": 2.669, "c": 16.659}, "sites": [["W", "1a", 0, 0, 0], ["Ni", "1d", 0.5, 0.5, 0.5], ["Ni", "2h", 0.5, 0.5, 0.1091], ["Ni", "2h", 0.5, 0.5, 0.3053], ["Zn", "2g", 0, 0, 0.2085], ["Zn", "2g", 0, 0, 0.4029]], "relaxed_in": "r²SCAN", "starting_structure": "a calculated one from the Alexandria database"}, "ground_state": {"method": "r²SCAN", "program": "dft", "energy_above_hull_meV_per_atom": 23, "magnetic_order": "none"}, "notes_on_the_results": {"notes": ["The plasma frequency is 4.77 eV in the ab plane and 4.98 along c, with a root mean square of 4.84. On their own k-mesh, these sums have 0.41 states per eV and atom at the Fermi level.", "The resistivity times λ is 12.1 × 10⁻¹⁶ Ω m² in the ab plane and 11.2 along c, with a harmonic mean of 11.8."]}, "run_times": {"this_property": ["r²SCAN single point with band energies (10 atoms, 484 k-points, bands at 77 k-points): 23 s on 4 vCPUs (AMD EPYC).", "r²SCAN single point with band energies, 4 runs (10 atoms, 484 k-points): from 10 s (bands at 180 k-points) to 17 s (bands at 320 k-points) on 16 vCPUs (AMD EPYC), summing to 57 s.", "BoltzTraP2, band interpolation and Boltzmann transport, 3 runs (10 atoms): from 6 s (11 bands, 77 irreducible k-points) to 10 s (12 bands, 180 irreducible k-points) on 4 vCPUs (AMD EPYC), summing to 24 s.", "Together these used 18 vCPU-minutes."]}}